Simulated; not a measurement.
{"formula": "NH4V3O8", "space_group": "P2_1/m", "property": "spin–orbit splittings at the band edges", "method": {"name": "r²SCAN with spin–orbit coupling", "program": "dft", "known_error": "In our tests on 11 semiconductors with no atom heavier than tellurium, r²SCAN's split-off energies were typically 5% under the measured ones (in Carrier and Wei, arXiv:cond-mat/0403409), while its gaps are usually too narrow, and its spin splittings have had only one test against measurement (Sakano et al., arXiv:1205.3005)."}, "notes": ["The bands, and so the gap, were made self-consistent with spin–orbit coupling, with no atom moved.", "The crystal has an inversion, which with time reversal keeps every level twofold, so no band's spins are split.", "Coordinates of k are in the reciprocal axes of the conventional cell.", "The remaining notes are on the crystal's structure and ground state.", "In our tests on thirteen oxides of pentavalent V, the gap in r²SCAN was from 13% narrower than the measured one to 30% wider, and more often wider."], "values": {"r²SCAN_gap_without_the_coupling_eV": 2.3, "r²SCAN_gap_with_the_coupling_eV": 2.3, "valence_top_at": "Γ", "conduction_bottom_at": "zone-boundary point k = (0.5, 0, −0.5)", "valence_spin_splitting_meV": 0, "valence_spin_splitting_coefficient_α_eV_Å": 0, "conduction_spin_splitting_meV": 0, "conduction_spin_splitting_coefficient_α_eV_Å": 0}, "structure": {"cell": {"a": 4.939, "b": 8.388, "c": 7.86, "beta": 98.58}, "sites": [["N", "2e", 0.0881, 0.25, 0.4219], ["H", "2e", 0.167, 0.25, 0.5514], ["H", "2e", 0.2516, 0.25, 0.3561], ["H", "4f", 0.0332, 0.6522, 0.6105], ["V", "2e", 0.0671, 0.25, 0.9258], ["V", "4f", 0.4498, 0.5536, 0.1838], ["O", "2e", 0.3985, 0.25, 0.7455], ["O", "2e", 0.8722, 0.25, 0.0695], ["O", "4f", 0.1256, 0.5993, 0.2302], ["O", "4f", 0.3156, 0.0882, 0.9963], ["O", "4f", 0.4105, 0.5649, 0.6702]], "relaxed_in": "r²SCAN+rVV10", "starting_structure": "a measured one from the Crystallography Open Database"}, "ground_state": {"method": "r²SCAN+rVV10", "program": "dft", "energy_above_hull_meV_per_atom": 24, "magnetic_order": "none"}, "notes_on_the_results": {"notes": ["Without the coupling, neither edge is a threefold level that lies clear of the other bands, so no split-off energy is given."]}, "run_times": {"this_property": ["r²SCAN single point (32 atoms, 36 k-points): 17 s on 4 vCPUs (AMD EPYC).", "r²SCAN single point (32 atoms, 144 k-points): 17 s on 16 vCPUs (AMD EPYC).", "r²SCAN single point with band energies, 3 runs (32 atoms, 36 k-points): from 8 s (bands at 30 k-points) to 9 s (bands at 92 k-points) on 16 vCPUs (AMD EPYC), summing to 25 s.", "r²SCAN+SOC single point with band energies (32 atoms, 36 k-points, with a search for the band edges over many further k-points): 29 s on 16 vCPUs (AMD EPYC).", "Together these used 20 vCPU-minutes."]}}